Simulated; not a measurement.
{"formula": "MgRuP", "space_group": "P-62m", "property": "Bader charges", "method": {"name": "r²SCAN, with Bader's analysis of the density", "program": "our DFT code", "known_error": "In our tests on over 100 crystals, our DFT code's and VASP's mean charges of an element differed by 0.01 e in the median, and by about 0.3 e at most, in perchlorates, where our DFT code's match a calculation with all the electrons."}, "notes": ["Sites are numbered by element in the order of the structure's list, and are given only where an element's atoms differ by 0.05 e or more.", "A Bader charge is not an oxidation state: in a salt it's usually smaller, and in an alloy it also counts how the atoms share the space.", "Our own script averages the atoms' charges, and gives any maximum of the density on a bond between two like atoms of a non-metal or metalloid to those atoms.", "Electrons between the atoms, as in an electride, count as an atom's unless the density has a maximum there."], "caution": "The crystal's structure or ground state is in some doubt; see the notes after the results.", "structure": {"cell": {"a": 6.53, "c": 3.447}, "sites": [["Mg", "3f", 0.4015, 0, 0], ["Ru", "3g", 0.7489, 0, 0.5], ["P", "1a", 0, 0, 0], ["P", "2d", "1/3", "2/3", 0.5]], "relaxed_in": "r²SCAN", "starting_structure": "a calculated one from the Alexandria database"}, "values": {"mean_charges_e": {"Mg": 1.66, "Ru": -0.5, "P": -1.16}, "charges_of_unlike_sites_e": {"P1": -0.65, "P2": -1.42}, "mean_basin_volumes_Å3": {"Mg": 5.0, "Ru": 18.4, "P": 19.0}}, "ground_state": {"method": "r²SCAN", "program": "our DFT code", "energy_above_hull_meV_per_atom": 43, "magnetic_order": "none"}, "notes_on_the_results": {"notes": ["The remaining notes are on the crystal's structure and ground state.", "The crystal lies 43 meV per atom above another structure of this formula, one from OQMD in space group Pnma."]}, "run_times": {"this_property": ["Our DFT code, r²SCAN single point with Bader charges (9 atoms, 896 k-points): 43 s on 4 vCPUs (Intel Xeon)."]}}